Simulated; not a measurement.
{"formula": "Sr2OSe", "space_group": "P4/nmm", "property": "effective masses", "method": {"name": "r²SCAN+rVV10 without spin–orbit coupling or phonons, as the bare bands' conductivity masses, averaged over each edge's carriers at 300 K", "program": "The DFT code and BoltzTraP2 26.3.1", "known_error": "In our tests against HSE06 with spin–orbit coupling, r²SCAN's mean masses were 8% off for the electrons of 12 semiconductors and 13% off for the holes of nine, which were mostly too light."}, "notes": ["A carrier's mass is the harmonic mean over directions.", "The distance to the next band is the least at one k-point, among the states within 0.1 eV of the edge.", "Coordinates of k are in the reciprocal axes of the conventional cell.", "The remaining notes are on the crystal's structure and ground state.", "The gap in r²SCAN+rVV10 is typically 20 to 30% too narrow, by our tests."], "structure": {"origin_choice": 2, "cell": {"a": 4.622, "c": 9.151}, "sites": [["Sr", "2a", 0.75, 0.25, 0], ["Sr", "2c", 0.25, 0.25, 0.3432], ["O", "2c", 0.25, 0.25, 0.0884], ["Se", "2c", 0.25, 0.25, 0.6902]], "relaxed_in": "r²SCAN+rVV10", "starting_structure": "a calculated one from the Alexandria database"}, "values": {"electron_mass_mₑ": 0.44, "electron_masses_by_direction_mₑ": {"in the ab plane": 0.34, "along c": 1.2}, "electron_density_of_states_mass_mₑ": 0.51, "effective_density_of_conduction_states_at_300_K_per_cm3": 9e+18, "conduction_bottom_at": "Γ", "distance_to_the_next_conduction_band_eV": 0.38, "hole_mass_mₑ": 1.1, "hole_masses_by_direction_mₑ": {"in the ab plane": 6.4, "along c": 0.41}, "hole_density_of_states_mass_mₑ": 4.5, "effective_density_of_valence_states_at_300_K_per_cm3": 2.4e+20, "valence_top_at": "near k = (0.1, 0.1, 0)", "distance_to_the_next_valence_band_eV": 0.05}, "ground_state": {"method": "r²SCAN+rVV10", "program": "dft", "energy_above_hull_meV_per_atom": 71, "magnetic_order": "none"}, "notes_on_the_results": {"notes": ["The valence band comes within 0.02 eV of its top at Γ too."]}, "run_times": {"this_property": ["r²SCAN+rVV10 single point with band energies, 2 runs (8 atoms, 75 k-points): 8 s (bands at 1 k-point) and 10 s (bands at 40 k-points) on 4 vCPUs (AMD EPYC).", "r²SCAN+rVV10 single point with band energies, 5 runs (8 atoms, 75 k-points): from 7 s (bands at 255 k-points) to 9 s (bands at 320 k-points) on 16 vCPUs (AMD EPYC), summing to 42 s.", "BoltzTraP2, band interpolation and Boltzmann transport (8 atoms, 7 bands, 706 irreducible k-points): 23 s on 4 vCPUs (AMD EPYC).", "Together these used 14 vCPU-minutes."]}}